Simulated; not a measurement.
{"formula": "Cs2Li2HfPo4", "space_group": "C222", "property": "orbital make-up of the electronic states", "method": {"name": "r²SCAN+rVV10, with Löwdin's projections of the states", "program": "our DFT code", "known_error": "In our tests on 61 crystals, our DFT code and VASP agreed within 0.05 eV on a centre and 1 point on a share nine times in ten, but another choice of orbitals often changes a share by 10 to 60% of itself, and typically moves a centre by 0.1 eV, or by 0.3 for an early metal's d and 0.7 for a metal's p."}, "notes": ["Our DFT code projects the states on free atoms' orbitals, made orthogonal by Löwdin's method, and our own script averages over energy, so counts and shares are approximate.", "A shell's centre is the mean energy of the middle 80% of its filled states, over all its element's atoms, and its marks are the means around their 10% and 90% points. Its count includes its share of the bonds, so a formally empty shell has one too.", "Energies are from the valence-band top, and states are counted down to −17 eV. A shell may have gaps between its marks, so its centre is a mean and needn't be a level. Weight in a distant band can pull a mark far out, and the centre too.", "The shares of the highest filled and the lowest empty state are means over any states that are degenerate with them. Those within 0.3 eV can differ, since a flatter band nearby can outweigh that state.", "The rest of the states lies in shells that aren't named, such as most elements' outer s, or in no orbital, as between the atoms. Most metals' empty p shells aren't projected on, so their neighbours' counts and shares take in part of that weight.", "The empty d shell of Cs isn't projected on, so the other atoms' shares take in part of that weight.", "These states are calculated without spin–orbit coupling, which would split Cs 5p, Hf 5d and Po 6p.", "The remaining notes are on the crystal's structure and ground state.", "Nearly all the compounds of Po from which the hull is built are copies of like elements' compounds, so a missing competing phase is likelier than usual.", "Without spin–orbit coupling, the gap in r²SCAN+rVV10 of a compound of Pb, Bi or Po can be far wider than the real one, as it is in PbTe and Bi₂Te₃.", "With spin–orbit coupling a gap in r²SCAN+rVV10 is usually too narrow, so it needn't be nearer the real one than the gap without."], "structure": {"cell": {"a": 6.831, "b": 15.133, "c": 6.82}, "sites": [["Cs", "4k", 0.25, 0.25, 0.2599], ["Li", "2a", 0, 0, 0], ["Li", "2c", 0.5, 0, 0.5], ["Hf", "2b", 0, 0.5, 0], ["Po", "8l", 0.241, 0.3962, 0.7604]], "relaxed_in": "r²SCAN+rVV10", "starting_structure": "a guess, made by putting other elements into another crystal's structure, with its cell estimated from like compounds, by learned potentials and a fit to DFT's volumes"}, "values": {"filled_shells": {"Cs 5p": {"electrons_per_atom": 6.0, "centre_eV": -8.89, "lower_mark_eV": -9.0, "upper_mark_eV": -8.8}, "Hf 5d": {"electrons_per_atom": 2.9, "centre_eV": -1.83, "lower_mark_eV": -6.2, "upper_mark_eV": -1.2}, "Po 6p": {"electrons_per_atom": 4.8, "centre_eV": -1.67, "lower_mark_eV": -2.8, "upper_mark_eV": -0.7}}, "shares_within_0.3_eV_of_the_valence_band_top_percent": {"Po 6p": 95, "Hf 5d": 2, "the rest": 3}, "shares_within_0.3_eV_of_the_conduction_band_bottom_percent": {"Hf 5d": 61, "Po 6p": 15, "the rest": 24}, "shares_of_the_highest_filled_state_percent": {"Po 6p": 98, "Hf 5d": 1, "the rest": 2}, "shares_of_the_lowest_empty_state_percent": {"Hf 5d": 48, "Po 6p": 15, "the rest": 37}}, "ground_state": {"method": "r²SCAN+rVV10", "program": "our DFT code", "energy_above_hull_meV_per_atom": 0, "magnetic_order": "none"}, "notes_on_the_results": {"notes": ["The highest energy at which Cs 5p holds most of the states is −8.76 eV, and the next band begins 5.30 eV above that."]}, "run_times": {"this_property": ["Our DFT code, r²SCAN+rVV10 single point with density of states (9 atoms, 4×4×4 k-mesh, 648-point k-mesh for the density of states): 62 s on 16 vCPUs (Intel Xeon)."]}}